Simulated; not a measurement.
{"material": "amorphous Zr₆₇Hf₂₅Ta₈ oxide", "nominal_atomic_percent": {"Hf": 8.22, "O": 67.11, "Ta": 2.63, "Zr": 22.04}, "how_its_cells_were_made": "The learned potential PET-MAD-S 1.6 cooled 6 melts of about 99 atoms (starting temperature 3900 to 4300 K) at 85 to 270 K/ps, with its pressure corrected to DFT's, to 45% of their starting temperature, and then to 300 K in a few ps. VASP, in r²SCAN+rVV10 without spin, then relaxed each glass's atoms and volume at 0 K. Springs kept the hot anions from pairing. So fast a quench leaves more disorder than a real glass has, and the composition may really crystallise or unmix.", "cell": "Number 6 of 6. One cell's values scatter about the glass's.", "atoms_in_the_cell": {"Hf": 8, "O": 70, "Ta": 4, "Zr": 22}, "structure": {"method": "A learned potential's quench, last relaxed in r²SCAN+rVV10 by our DFT code.", "cubic_cell_side_angstrom": 10.902, "positions_angstrom": {"Hf": [[8.07, 8.03, 4.91], [7.49, 0.3, 3.73], [0.53, 7.88, 3.12], [0.42, 10.26, 0.72], [4.95, 10.08, 6.13], [8.75, 8.29, 1.39], [4.02, 4.4, 3.92], [3.96, 2.85, 8.41]], "O": [[4.5, 9.84, 3.42], [4.98, 7.93, 1.78], [8.05, 1.97, 0.73], [2.83, 9.31, 8.78], [9.25, 0.97, 3.19], [4.69, 6.09, 10.64], [8.29, 9.44, 8.85], [10.7, 6.43, 8.21], [8.39, 6.24, 1.58], [0.43, 9.3, 9.8], [0.71, 3.1, 4.67], [6.13, 8.61, 5.24], [9.24, 10.25, 0.61], [9.03, 4.37, 8.97], [5.65, 9.92, 7.97], [4.27, 5.65, 2.36], [7.51, 2.51, 4.43], [10.23, 3.61, 0.47], [4.99, 7.34, 7.91], [9.16, 1.39, 6.45], [9.51, 3.85, 3.02], [7.99, 1.99, 8.69], [0.78, 1.31, 7.03], [0.17, 1.36, 1.44], [7.52, 4.02, 6.94], [4.3, 6.26, 5.22], [7.3, 6.41, 8.25], [9.36, 5.11, 5.0], [6.45, 10.62, 10.45], [0.76, 9.12, 4.83], [5.7, 2.65, 10.3], [3.39, 2.58, 4.35], [3.1, 3.38, 10.17], [10.69, 4.2, 6.98], [6.13, 0.95, 2.28], [10.77, 8.31, 1.28], [4.15, 0.05, 0.6], [0.05, 9.74, 7.31], [9.1, 7.73, 6.65], [1.1, 0.67, 4.5], [2.53, 6.41, 7.49], [2.22, 5.11, 4.52], [4.33, 3.22, 1.83], [6.59, 6.6, 3.36], [5.14, 4.55, 8.23], [8.66, 10.0, 5.04], [0.4, 6.61, 5.03], [5.68, 4.25, 5.05], [2.08, 5.94, 10.04], [3.47, 8.74, 5.62], [9.35, 7.3, 10.29], [3.22, 0.98, 8.48], [2.6, 3.41, 7.03], [5.6, 2.06, 7.63], [6.99, 8.0, 0.27], [0.73, 3.25, 9.17], [2.6, 7.73, 3.54], [6.75, 4.06, 2.19], [9.37, 7.94, 3.38], [6.31, 0.45, 5.4], [7.38, 6.18, 5.65], [1.7, 0.58, 10.53], [7.35, 9.51, 2.57], [10.27, 0.88, 9.32], [4.8, 8.66, 10.17], [3.29, 0.4, 5.73], [1.79, 3.85, 1.52], [0.39, 5.9, 2.54], [1.52, 9.8, 2.33], [7.21, 4.94, 10.7]], "Ta": [[2.05, 2.08, 5.54], [5.95, 2.56, 1.29], [9.51, 2.35, 1.89], [0.19, 4.87, 4.09]], "Zr": [[4.39, 10.59, 9.57], [5.74, 5.79, 6.73], [6.21, 6.24, 1.28], [9.04, 5.64, 7.05], [4.78, 7.75, 3.75], [1.23, 4.99, 8.21], [1.33, 10.82, 8.6], [6.96, 3.83, 9.04], [9.21, 5.37, 10.86], [3.22, 4.91, 0.64], [1.23, 2.59, 0.11], [3.48, 7.34, 9.24], [5.55, 9.79, 1.36], [8.29, 0.34, 9.99], [10.02, 8.34, 8.57], [7.19, 2.03, 6.4], [10.0, 2.49, 8.05], [6.58, 8.23, 9.1], [2.51, 10.05, 4.1], [10.49, 10.77, 5.65], [7.55, 4.55, 4.09], [2.33, 7.0, 5.54]]}}, "density": {"method": "The volume that VASP's r²SCAN+rVV10 gave after the learned potential's quench.", "known_error": "It was 4% from the measured density (root mean square) in 45 oxide glasses and dense films.", "g_per_cm3": 6.76}, "thermal_conductivity": {"method": "Calculated by the harmonic theory of Allen and Feldman, in r²SCAN+rVV10 without spin, by our plane-wave PAW DFT code. That relaxed the cell's atoms again at its volume, to 0.003 eV/Å, and found its force constants by perturbation theory, at 500 eV and Γ. They were interpolated to 4×4×4 wavevectors, with the long-ranged forces of the Born charges. A mode's diffusivity sums its couplings to the others by the heat flux, and we gave that sum's delta function a Gaussian's standard deviation of 1.1 meV, which is four spacings of the lower half of the modes. The modes have Bose–Einstein statistics, and the structure is frozen at every temperature. Anharmonicity, the long free paths of sound waves, any electrons' heat and a film's interfaces are left out.", "known_error": "It usually reads low, and it failed its check on films. For about 55 bulk oxide glasses at room temperature, it gave a median 0.8 of the measured value, and 0.65 to 1.1 for eight in ten. About a quarter of those were measured as diffusivities, which we multiplied by our own heat capacities. For 19 oxide and nitride films the median was 0.8 too, but that range was 0.5 to 1.6, and it predicted the changes between one laboratory's films no better than assuming none. In–Zn and In–Ga–Zn oxides read 0.45 to 0.75, and no oxide of Hf or Zr could be checked. Other temperatures are nearly unchecked, and the cold values can be much lower still, as Si₃N₄'s was at 100 K.", "at_300_k_w_per_m_k": 0.929, "along_x_y_and_z_at_300_k_w_per_m_k": [0.947, 0.964, 0.876], "by_temperature_w_per_m_k": {"100 K": 0.449, "150 K": 0.633, "200 K": 0.767, "250 K": 0.862, "300 K": 0.929, "400 K": 1.01, "500 K": 1.06, "600 K": 1.08}}, "dielectric_response": {"method": "Perturbation theory in r²SCAN+rVV10 by our DFT code, on a shifted 2×2×2 mesh, with the ions' part from the harmonic modes at Γ. One soft mode can dominate that part in a cell.", "known_error": "These weren't themselves checked against measurements. In 356 oxide cells both constants were a median 2% above those of a method in VASP, whose static constant erred by about 25% against measured oxides. That one was 1.6 to 1.8 times too high for five of nine films with much La or Zr, and only 0.4 to 0.6 of the four highest measured constants, those of Nb₂O₅, SrTa₂O₆, LaLuO₃ and a bismuth borate.", "electronic_dielectric_constant": 4.63, "static_dielectric_constant": 22.7, "mean_born_charges_e": {"Hf": 5.18, "O": -2.54, "Ta": 6.0, "Zr": 5.1}}, "notes_on_the_results": {"remarks": ["1 of the 6 melts showed Bragg peaks at first, and ended amorphous only when cooled again, faster."]}, "run_times": ["r²SCAN+rVV10 relaxation, perturbation theory with a field and Allen–Feldman sums in our DFT code (104 atoms): 844 s on 16 vCPUs (AMD EPYC)."]}